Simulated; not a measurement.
{"formula": "BaLa2Ti3O10", "space_group": "Cmcm", "property": "Seebeck coefficient against doping and temperature", "of": {"carriers": "electrons"}, "method": {"name": "Boltzmann equation at a constant relaxation time, on r²SCAN's bands with spin–orbit coupling", "program": "The DFT code and BoltzTraP2 26.3.1", "known_error": "In our only tests with gaps over 1 eV in r²SCAN, on three oxides and TiCoSb, whose gaps reach 2.2 eV, it fell short of all 14 measured coefficients, typically by a third. Our checks add no k-points between the lines that a note describes, so a value can occasionally be off by several times what they show, above all where many bands cross near an edge, as in a supercell."}, "notes": ["Each mass is that of one parabolic band with as many electrons and the same conductivity or Seebeck coefficient.", "While one sign of carrier conducts, the coefficient depends on how the relaxation time changes with energy, and not on its length. The second set of values has scattering in proportion to the density of states, which in doped crystals missed measurements by more, nearly always falling short, and sometimes had the wrong sign.", "Doping only moves the Fermi level in the static crystal's bands, which is crude at 10²¹ per cm³. Phonon drag and polarons are left out, and whether the crystal can be so doped or so heated isn't calculated.", "The remaining notes are on the crystal's structure and ground state.", "The gap in r²SCAN is typically 20 to 30% too narrow, by our tests."], "caution": "Some of these results are doubtful; see the notes after them.", "values": {"net_doping_per_cm3": [1e+18, 1e+19, 1e+20, 1e+21], "seebeck_coefficient_microvolt_per_K": {"300 K": [-481, -283, -94, -34], "600 K": [-541, -343, -147, -57], "900 K": [-579, -381, -186, -74]}, "seebeck_coefficient_with_scattering_by_density_of_states_microvolt_per_K": {"300 K": [-478, -279, -89, 25], "600 K": [-534, -336, -138, 19], "900 K": [-564, -365, -166, 6]}, "seebeck_coefficient_by_axis_microvolt_per_K": {"a": {"300 K": [-481, -283, -93, -31], "600 K": [-541, -343, -147, -53], "900 K": [-579, -381, -185, -72]}, "b": {"300 K": [null, null, null, -52], "600 K": [null, null, null, -95], "900 K": [null, null, null, -126]}, "c": {"300 K": [-481, -283, -94, -37], "600 K": [-541, -343, -147, -60], "900 K": [-580, -382, -186, -76]}}, "conductivity_over_relaxation_time_1e18_per_ohm_m_s": {"300 K": [0.038, 0.38, 3.7, 28], "600 K": [0.037, 0.37, 3.6, 27], "900 K": [0.035, 0.35, 3.4, 27]}, "conductivity_over_relaxation_time_by_axis_1e18_per_ohm_m_s": {"a": {"300 K": [0.061, 0.6, 5.9, 42], "600 K": [0.058, 0.58, 5.6, 42], "900 K": [0.056, 0.56, 5.4, 41]}, "b": {"300 K": [null, null, null, 0.0053], "600 K": [null, null, null, 0.0039], "900 K": [null, null, null, 0.0033]}, "c": {"300 K": [0.054, 0.54, 5.2, 41], "600 K": [0.052, 0.52, 5.1, 41], "900 K": [0.05, 0.5, 4.9, 40]}}, "fermi_level_above_the_conduction_band_bottom_eV": {"300 K": [-0.09, -0.03, 0.07, 0.49], "600 K": [-0.22, -0.1, 0.05, 0.48], "900 K": [-0.37, -0.19, 0.02, 0.46]}, "conductivity_mass_in_electron_masses": {"300 K": [0.74, 0.74, 0.76, 1.0], "600 K": [0.77, 0.77, 0.79, 1.0], "900 K": [0.8, 0.8, 0.82, 1.0]}, "seebeck_mass_in_electron_masses": {"300 K": [0.91, 0.89, 0.72, 1.1], "600 K": [0.72, 0.72, 0.64, 0.96], "900 K": [0.65, 0.65, 0.61, 0.86]}, "highest_power_factor_over_relaxation_time_1e10_W_per_m_K2_s": {"300 K": 4.1, "600 K": 8.8, "900 K": 15}, "doping_at_that_power_factor_per_cm3": {"300 K": 4e+19, "600 K": 1e+21, "900 K": 1e+21}, "seebeck_coefficient_at_that_power_factor_microvolt_per_K": {"300 K": -169, "600 K": -57, "900 K": -74}, "with_a_coefficient_of_at_least_100_microvolt_per_K": {"highest_power_factor_over_relaxation_time_1e10_W_per_m_K2_s": {"600 K": 7.9, "900 K": 12}, "doping_at_that_power_factor_per_cm3": {"600 K": 8e+19, "900 K": 1e+20}, "seebeck_coefficient_at_that_power_factor_microvolt_per_K": {"600 K": -169, "900 K": -167}}, "gap_of_these_bands_eV": 2.53}, "structure": {"cell": {"a": 3.914, "b": 28.37, "c": 7.679}, "sites": [["Ba", "4c", 0, 0.2589, 0.25], ["La", "4c", 0, 0.4266, 0.25], ["La", "4c", 0, 0.579, 0.25], ["Ti", "4a", 0, 0, 0], ["Ti", "8f", 0, 0.1473, 0.5039], ["O", "4b", 0, 0.5, 0], ["O", "4c", 0, 0.1456, 0.25], ["O", "4c", 0, 0.875, 0.25], ["O", "4c", 0, 0.9865, 0.25], ["O", "8f", 0, 0.0669, 0.0424], ["O", "8f", 0, 0.2081, 0.5433], ["O", "8f", 0, 0.367, 0.0064]], "relaxed_in": "r²SCAN", "starting_structure": "a calculated one from the Materials Project"}, "ground_state": {"method": "r²SCAN", "program": "dft", "energy_above_hull_meV_per_atom": 0, "magnetic_order": "none"}, "notes_on_the_results": {"notes": ["The bands have a gap of 2.53 eV, against a gap of 2.53 eV without spin–orbit coupling. r²SCAN puts empty f bands too low and filled ones too high, so these results would be unreliable if the narrow f bands of La lay near a band edge, which this calculation doesn't tell.", "The sums count the calculated bands' states within 1.2 eV of the band edges, with BoltzTraP2's limit on the Fermi function's argument (fd._FD_XMAX) set to 60. For the second set, our script finds the mean squared velocity at each energy in bins of 0.005 meV, on up to eight randomly shifted k-meshes.", "BoltzTraP2 interpolated the bands from 386 k-points that symmetry leaves distinct, and misses further points near the edges by about 2 meV. The crystal's lattice planes lie up to 14.2 Å apart, so each k-point near a band edge was put on a line of 16 across the zone, at right angles to those planes. As a check, the sums were repeated with lines of half as many, and with a Fourier series that is smoother from one line to the next, each time with other random shifts. That changes the given tables of Seebeck coefficients and conductivities by 5% or less, with a coefficient's size taken as at least 86 μV/K and at most 500. Any that it changes by over 5%, or doesn't give, is null, as is an axis's coefficient wherever its conductivity is. So is any mass or power factor that rests on one, or itself changes by over 10%, or whose best doping isn't settled.", "The values without an axis are for grains of all orientations side by side. It can conduct under 5% as well along b as it does at best, so the coefficient there is of little use.", "The highest power factor is sought among the dopings of 10¹⁷ to 10²¹ per cm³ that give the coefficient the carriers' own sign, and leave the Fermi level within 0.5 eV of the gap. At 600 and 900 K it is still rising at one of those limits. At 600 and 900 K its coefficient is under 100 μV/K in size, so the carriers' own conduction of heat would leave a poor thermoelectric.", "The remaining notes are on the crystal's structure and ground state.", "The crystal's relaxation began in space group Cmc2_1 with 32 atoms in the primitive cell, and ended within 0.03 Å of the higher symmetry of space group Cmcm."]}, "run_times": {"this_property": ["r²SCAN+SOC single point with band energies, 3 runs (32 atoms, 36 k-points): from 36 s (bands at 15 k-points) to 2.9 min (bands at 34 k-points) on 16 vCPUs, summing to 5.3 min.", "r²SCAN+SOC single point with band energies, 2 runs (32 atoms, 36 k-points): 8.3 min (bands at 147 k-points) and 9.2 min (bands at 146 k-points) on 16 vCPUs (Intel Xeon).", "BoltzTraP2, band interpolation and Boltzmann transport, 3 runs (32 atoms, 28 bands): from 19 s (214 irreducible k-points) to 27 s (386 irreducible k-points) on 4 vCPUs (AMD EPYC), summing to 73 s.", "Together these used 6.1 vCPU-hours."]}}